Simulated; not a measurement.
{"formula": "NbGa2Al", "space_group": "I4/mmm", "property": "orbital make-up of the electronic states", "method": {"name": "r²SCAN, with Löwdin's projections of the states", "program": "our DFT code", "known_error": "In our tests on 61 crystals, our DFT code and VASP agreed within 0.05 eV on a centre and 1 point on a share nine times in ten, but another choice of orbitals often changes a share by 10 to 60% of itself, and typically moves a centre by 0.1 eV, or by 0.3 for an early metal's d and 0.7 for a metal's p."}, "notes": ["Our DFT code projects the states on free atoms' orbitals, made orthogonal by Löwdin's method, and our own script averages over energy, so counts and shares are approximate.", "A shell's centre is the mean energy of the middle 80% of its filled states, over all its element's atoms, and its marks are the means around their 10% and 90% points. Its count includes its share of the bonds, so a formally empty shell has one too.", "Energies are from the Fermi level, and states are counted down to −17 eV. A shell may have gaps between its marks, so its centre is a mean and needn't be a level. Weight in a distant band can pull a mark far out, and the centre too.", "Densities of states are of both spins, and are converged to about 5%, except beside narrow peaks and in dips. Those at the Fermi level are averaged over about 0.1 eV, so beside a steep edge they take in its tail.", "The rest of the states lies in shells that aren't named, such as most elements' outer s, or in no orbital, as between the atoms. Most metals' empty p shells aren't projected on, so their neighbours' counts and shares take in part of that weight."], "structure": {"cell": {"a": 3.804, "c": 8.594}, "sites": [["Nb", "2a", 0, 0, 0], ["Ga", "4d", 0, 0.5, 0.25], ["Al", "2b", 0, 0, 0.5]], "relaxed_in": "r²SCAN", "starting_structure": "a calculated one, made by putting other elements into a structure from the Materials Project or the Crystallography Open Database and relaxing it with the learned potential PET-OMat"}, "values": {"filled_shells": {"Nb 4d": {"electrons_per_atom": 4.7, "centre_eV": -2.55, "lower_mark_eV": -6.2, "upper_mark_eV": -0.7}, "Ga 4s": {"electrons_per_atom": 0.9, "centre_eV": -7.38, "lower_mark_eV": -10.8, "upper_mark_eV": -3.6}, "Ga 4p": {"electrons_per_atom": 2.2, "centre_eV": -4.24, "lower_mark_eV": -9.0, "upper_mark_eV": -1.5}, "Al 3p": {"electrons_per_atom": 1.8, "centre_eV": -4.73, "lower_mark_eV": -9.6, "upper_mark_eV": -2.0}}, "states_at_the_fermi_level_per_eV_per_atom": 0.14, "mean_states_per_eV_per_atom_in_ranges_from_the_fermi_level": {"−1.5 to 0 eV": 0.32, "−0.3 to 0 eV": 0.17, "0 to 0.3 eV": 0.1, "0 to 1.5 eV": 0.39}, "shares_at_the_fermi_level_percent": {"Nb 4d": 81, "Ga 4p": 13, "Al 3p": 2, "Ga 4s": 1, "the rest": 3}, "states_at_the_fermi_level_per_eV_per_atom_of_its_element": {"Nb 4d": 0.46, "Ga 4s": 0.002, "Ga 4p": 0.037, "Al 3p": 0.011}}, "ground_state": {"method": "r²SCAN", "program": "our DFT code", "energy_above_hull_meV_per_atom": 51, "magnetic_order": "none"}, "notes_on_the_results": {"notes": ["Within 1.5 eV of the Fermi level the density of states, per eV and atom and averaged over about 0.1 eV, is highest (0.70) at +1.05 eV. Within 1.5 eV of the Fermi level it is lowest (0.091) at +0.20 eV.", "The remaining notes are on the crystal's structure and ground state.", "The crystal lies 51 meV per atom above another structure of this formula, one from Alexandria in space group I-4m2."]}, "run_times": {"this_property": ["Our DFT code, r²SCAN single point with density of states (4 atoms, 10×10×10 k-mesh, 19×19×19 k-mesh for the density of states): 44 s on 4 vCPUs (Intel Xeon)."]}}